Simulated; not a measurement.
{"series": "Wet etching of SiF₃–SiH₂F, with 3 further water molecules", "what_changes": "the etchant", "about": "These values are gathered from the members' own records, and the series may have further members that aren't given here. A pair of members is compared in the methods that have both. The methods disagree on it if two put it in opposite orders, each by more than any stated margin, and it's otherwise too close to tell if one is within that margin. Signs are counted likewise. A percentage is null where the mean size is within the margin. Agreement between methods doesn't show that they're right.", "quantities": [{"quantity": "the free-energy barrier at 25 °C, in kJ/mol, as the largest rise from the separate reactants, their complex or an intermediate", "methods_and_checks": ["Each cluster is a free molecule, whose name gives the bond that breaks after a dash, or as atoms 1 and 2 of its SMILES, and one step's rate isn't a film's etch rate. The functionals' values are def2-TZVPD single points by PySCF 2.15.1, in SMD water unless another continuum is named, on B3LYP-D4's structures, which a learned potential proposed, and with B3LYP-D4's vibrations. Any CCSD(T) is Psi4 1.11's DLPNO, with MP2's correction to the basis limit and ωB97M-V's solvation. The separate reactants are the cluster alone, and the etchant with its waters, each at 1 mol/L but for water, which is pure. Every method's barrier is along the path whose top is the lowest found by ωB97M-V, though it may start from a minimum beside that path, and every method's highest free energy is on that same path, which needn't be the lowest by the other methods. These calculations missed their check against measurements. ωB97M-V's barriers are 13 kJ/mol (17%) off on average for molecules in water, and order 49 of 53 clearly different pairs rightly, but its differences are about as far off as the measured ones are large. Against films' etch rates it's 27 kJ/mol (30%) off for Si, Ge and their compounds, and 44 (54%) too low for metals' oxides. It orders only 24 of 35 clear pairs of films rightly, and wrongly makes nitride faster than silica in dilute HF, and Ge slower than Si in H₂O₂.", {"for": ["OH⁻"], "about": "Water's own path also runs in such a bath, so a barrier above water's doesn't mean that this etchant slows the step."}, {"for": ["H₂O₂, as an oxidant", "HO₂⁻, as an oxidant"], "about": "In our oxidations by peroxides, ωB97M-V is on average 14 kJ/mol (about 12% of the barrier) above CCSD(T) at 100 highest saddles whose O–O is over 1.7 Å, by up to 49, but on average level with it at 292 shorter ones. So a barrier with a long O–O is probably too high, and its choice between two mechanisms with unlike O–O lengths is unreliable."}, {"for": ["H₂O₂, as an oxidant", "HO₂⁻, as an oxidant"], "about": "The products' complex is the lowest oxidised form that was found, which may lie further steps beyond the last saddle."}], "members": [{"member": "water", "note": "Associative.", "ωB97M-V": 79.7, "PBE0-D3(BJ)": 82.8, "r²SCAN-D4": 83.6, "LC-ωPBE-D3(BJ)": 98.1, "CCSD(T)": 96.8, "ωB97M-V in C-PCM": 92.4}, {"member": "OH⁻", "note": "Associative.", "ωB97M-V": 76.4, "PBE0-D3(BJ)": 79.0, "r²SCAN-D4": 76.9, "LC-ωPBE-D3(BJ)": 95.7, "CCSD(T)": 82.4, "ωB97M-V in C-PCM": 75.5}, {"member": "HF", "note": "Associative.", "ωB97M-V": 100.2, "PBE0-D3(BJ)": 106.1, "r²SCAN-D4": 95.4, "LC-ωPBE-D3(BJ)": 112.3, "CCSD(T)": 111.3, "ωB97M-V in C-PCM": 111.6}, {"member": "F⁻", "note": "Associative. Its record lists a doubt.", "ωB97M-V": 76.7, "PBE0-D3(BJ)": 79.2, "r²SCAN-D4": 71.1, "LC-ωPBE-D3(BJ)": 94.5, "CCSD(T)": 81.8, "ωB97M-V in C-PCM": 78.2}, {"member": "HF₂⁻", "note": "Associative.", "ωB97M-V": 55.0, "PBE0-D3(BJ)": 64.7, "r²SCAN-D4": 53.8, "LC-ωPBE-D3(BJ)": 72.1, "CCSD(T)": 65.5, "ωB97M-V in C-PCM": 60.2}, {"member": "H₂O₂, as an oxidant", "note": "Oxidation in several steps.", "ωB97M-V": 39.2, "PBE0-D3(BJ)": 26.6, "r²SCAN-D4": 16.7, "LC-ωPBE-D3(BJ)": 59.5, "CCSD(T)": 44.1, "ωB97M-V in C-PCM": 47.2}, {"member": "HO₂⁻, as an oxidant", "note": "Oxidation in several steps.", "ωB97M-V": 47.1, "PBE0-D3(BJ)": 43.7, "r²SCAN-D4": 40.2, "LC-ωPBE-D3(BJ)": 68.4, "CCSD(T)": 52.6, "ωB97M-V in C-PCM": 46.8}], "agreement": {"margin": 4.0, "all methods": {"on_each_member's_sign": {"agree": 7, "disagree": 0}, "on_each_pair's_order": {"agree": 16, "disagree": 0, "too_close_to_tell": 5}}, "PBE0-D3(BJ) against ωB97M-V": {"on_each_member's_sign": {"agree": 7, "disagree": 0}, "on_each_pair's_order": {"agree": 18, "disagree": 0, "too_close_to_tell": 3}, "mean_difference": 1.11, "mean_absolute_difference_as_percent_of_the_mean_size": 8.4, "mean_absolute_difference_in_changes_between_members_as_percent_of_their_mean_size": 31.9}, "r²SCAN-D4 against ωB97M-V": {"on_each_member's_sign": {"agree": 7, "disagree": 0}, "on_each_pair's_order": {"agree": 18, "disagree": 0, "too_close_to_tell": 3}, "mean_difference": -5.23, "mean_absolute_difference_as_percent_of_the_mean_size": 9.6, "mean_absolute_difference_in_changes_between_members_as_percent_of_their_mean_size": 36.5}, "LC-ωPBE-D3(BJ) against ωB97M-V": {"on_each_member's_sign": {"agree": 7, "disagree": 0}, "on_each_pair's_order": {"agree": 17, "disagree": 0, "too_close_to_tell": 4}, "mean_difference": 18.0, "mean_absolute_difference_as_percent_of_the_mean_size": 26.6, "mean_absolute_difference_in_changes_between_members_as_percent_of_their_mean_size": 13.2}, "CCSD(T) against ωB97M-V": {"on_each_member's_sign": {"agree": 7, "disagree": 0}, "on_each_pair's_order": {"agree": 18, "disagree": 0, "too_close_to_tell": 3}, "mean_difference": 8.6, "mean_absolute_difference_as_percent_of_the_mean_size": 12.7, "mean_absolute_difference_in_changes_between_members_as_percent_of_their_mean_size": 19.9}, "ωB97M-V in C-PCM against ωB97M-V": {"on_each_member's_sign": {"agree": 7, "disagree": 0}, "on_each_pair's_order": {"agree": 17, "disagree": 0, "too_close_to_tell": 4}, "mean_difference": 5.37, "mean_absolute_difference_as_percent_of_the_mean_size": 8.4, "mean_absolute_difference_in_changes_between_members_as_percent_of_their_mean_size": 26.2}}}, {"quantity": "the path's highest free energy above the separate reactants at 25 °C, in kJ/mol", "methods_and_checks": ["Each cluster is a free molecule, whose name gives the bond that breaks after a dash, or as atoms 1 and 2 of its SMILES, and one step's rate isn't a film's etch rate. The functionals' values are def2-TZVPD single points by PySCF 2.15.1, in SMD water unless another continuum is named, on B3LYP-D4's structures, which a learned potential proposed, and with B3LYP-D4's vibrations. Any CCSD(T) is Psi4 1.11's DLPNO, with MP2's correction to the basis limit and ωB97M-V's solvation. The separate reactants are the cluster alone, and the etchant with its waters, each at 1 mol/L but for water, which is pure. Every method's barrier is along the path whose top is the lowest found by ωB97M-V, though it may start from a minimum beside that path, and every method's highest free energy is on that same path, which needn't be the lowest by the other methods. These calculations missed their check against measurements. ωB97M-V's barriers are 13 kJ/mol (17%) off on average for molecules in water, and order 49 of 53 clearly different pairs rightly, but its differences are about as far off as the measured ones are large. Against films' etch rates it's 27 kJ/mol (30%) off for Si, Ge and their compounds, and 44 (54%) too low for metals' oxides. It orders only 24 of 35 clear pairs of films rightly, and wrongly makes nitride faster than silica in dilute HF, and Ge slower than Si in H₂O₂.", {"for": ["OH⁻"], "about": "Water's own path also runs in such a bath, so a barrier above water's doesn't mean that this etchant slows the step."}, {"for": ["H₂O₂, as an oxidant", "HO₂⁻, as an oxidant"], "about": "In our oxidations by peroxides, ωB97M-V is on average 14 kJ/mol (about 12% of the barrier) above CCSD(T) at 100 highest saddles whose O–O is over 1.7 Å, by up to 49, but on average level with it at 292 shorter ones. So a barrier with a long O–O is probably too high, and its choice between two mechanisms with unlike O–O lengths is unreliable."}, {"for": ["H₂O₂, as an oxidant", "HO₂⁻, as an oxidant"], "about": "The products' complex is the lowest oxidised form that was found, which may lie further steps beyond the last saddle."}], "members": [{"member": "water", "ωB97M-V": 79.7, "PBE0-D3(BJ)": 82.8, "r²SCAN-D4": 77.9, "LC-ωPBE-D3(BJ)": 98.1, "CCSD(T)": 96.8, "ωB97M-V in C-PCM": 92.4}, {"member": "OH⁻", "ωB97M-V": 25.3, "PBE0-D3(BJ)": 34.1, "r²SCAN-D4": 28.0, "LC-ωPBE-D3(BJ)": 30.9, "CCSD(T)": 32.2, "ωB97M-V in C-PCM": 36.4}, {"member": "HF", "ωB97M-V": 90.3, "PBE0-D3(BJ)": 99.1, "r²SCAN-D4": 81.5, "LC-ωPBE-D3(BJ)": 105.4, "CCSD(T)": 111.3, "ωB97M-V in C-PCM": 111.6}, {"member": "F⁻", "ωB97M-V": 37.8, "PBE0-D3(BJ)": 49.9, "r²SCAN-D4": 35.0, "LC-ωPBE-D3(BJ)": 63.4, "CCSD(T)": 54.5, "ωB97M-V in C-PCM": 32.3}, {"member": "HF₂⁻", "ωB97M-V": 37.4, "PBE0-D3(BJ)": 46.5, "r²SCAN-D4": 29.1, "LC-ωPBE-D3(BJ)": 60.0, "CCSD(T)": 55.3, "ωB97M-V in C-PCM": 41.0}, {"member": "H₂O₂, as an oxidant", "ωB97M-V": 39.2, "PBE0-D3(BJ)": 26.6, "r²SCAN-D4": 16.7, "LC-ωPBE-D3(BJ)": 59.5, "CCSD(T)": 44.1, "ωB97M-V in C-PCM": 47.2}, {"member": "HO₂⁻, as an oxidant", "ωB97M-V": 26.9, "PBE0-D3(BJ)": 29.6, "r²SCAN-D4": 23.5, "LC-ωPBE-D3(BJ)": 31.1, "CCSD(T)": 37.5, "ωB97M-V in C-PCM": 32.4}], "agreement": {"margin": 4.0, "all methods": {"on_each_member's_sign": {"agree": 7, "disagree": 0}, "on_each_pair's_order": {"agree": 11, "disagree": 7, "too_close_to_tell": 3}}, "PBE0-D3(BJ) against ωB97M-V": {"on_each_member's_sign": {"agree": 7, "disagree": 0}, "on_each_pair's_order": {"agree": 15, "disagree": 1, "too_close_to_tell": 5}, "mean_difference": 4.57, "mean_absolute_difference_as_percent_of_the_mean_size": 17.0, "mean_absolute_difference_in_changes_between_members_as_percent_of_their_mean_size": 30.6}, "r²SCAN-D4 against ωB97M-V": {"on_each_member's_sign": {"agree": 7, "disagree": 0}, "on_each_pair's_order": {"agree": 13, "disagree": 2, "too_close_to_tell": 6}, "mean_difference": -6.41, "mean_absolute_difference_as_percent_of_the_mean_size": 14.9, "mean_absolute_difference_in_changes_between_members_as_percent_of_their_mean_size": 31.4}, "LC-ωPBE-D3(BJ) against ωB97M-V": {"on_each_member's_sign": {"agree": 7, "disagree": 0}, "on_each_pair's_order": {"agree": 17, "disagree": 0, "too_close_to_tell": 4}, "mean_difference": 16.0, "mean_absolute_difference_as_percent_of_the_mean_size": 33.2, "mean_absolute_difference_in_changes_between_members_as_percent_of_their_mean_size": 34.2}, "CCSD(T) against ωB97M-V": {"on_each_member's_sign": {"agree": 7, "disagree": 0}, "on_each_pair's_order": {"agree": 17, "disagree": 0, "too_close_to_tell": 4}, "mean_difference": 13.6, "mean_absolute_difference_as_percent_of_the_mean_size": 28.3, "mean_absolute_difference_in_changes_between_members_as_percent_of_their_mean_size": 25.4}, "ωB97M-V in C-PCM against ωB97M-V": {"on_each_member's_sign": {"agree": 7, "disagree": 0}, "on_each_pair's_order": {"agree": 15, "disagree": 1, "too_close_to_tell": 5}, "mean_difference": 8.1, "mean_absolute_difference_as_percent_of_the_mean_size": 20.1, "mean_absolute_difference_in_changes_between_members_as_percent_of_their_mean_size": 34.5}}}, {"quantity": "the free energy of the whole reaction with the neutral reagent, between separate molecules with no explicit water at 25 °C, in kJ/mol", "methods_and_checks": ["Each cluster is a free molecule, whose name gives the bond that breaks after a dash, or as atoms 1 and 2 of its SMILES, and one step's rate isn't a film's etch rate. The functionals' values are def2-TZVPD single points by PySCF 2.15.1, in SMD water unless another continuum is named, on B3LYP-D4's structures, which a learned potential proposed, and with B3LYP-D4's vibrations. Any CCSD(T) is Psi4 1.11's DLPNO, with MP2's correction to the basis limit and ωB97M-V's solvation. The separate reactants are the cluster alone, and the etchant with its waters, each at 1 mol/L but for water, which is pure.", "Against eight measured equilibria, ωB97M-V's net reactions are 28 kJ/mol (109%) too favourable for the four in which HF replaces a borate's OH, and 6 (47%) off on average for the rest.", {"for": ["HF"], "about": "Against the NBS tables (Wagman et al., J. Phys. Chem. Ref. Data 11, Suppl. 2, 1982), ωB97M-V in SMD hydrates a lone HF 14 kJ/mol (43%) too weakly, and a water 4 kJ/mol (16%) too strongly, which by itself makes the side with HF too high."}], "members": [{"member": "water", "ωB97M-V": -136.6, "PBE0-D3(BJ)": -119.1, "r²SCAN-D4": -134.2, "LC-ωPBE-D3(BJ)": -123.1, "CCSD(T)": -136.4, "ωB97M-V in C-PCM": -141.2}, {"member": "HF", "ωB97M-V": -148.4, "PBE0-D3(BJ)": -129.9, "r²SCAN-D4": -148.9, "LC-ωPBE-D3(BJ)": -132.6, "CCSD(T)": -150.8, "ωB97M-V in C-PCM": -150.5}, {"member": "H₂O₂, as an oxidant", "ωB97M-V": -575.2, "PBE0-D3(BJ)": -551.9, "r²SCAN-D4": -569.2, "LC-ωPBE-D3(BJ)": -563.3, "CCSD(T)": -589.9, "ωB97M-V in C-PCM": -578.0}], "agreement": {"margin": 4.0, "all methods": {"on_each_member's_sign": {"agree": 3, "disagree": 0}, "on_each_pair's_order": {"agree": 3, "disagree": 0}}, "PBE0-D3(BJ) against ωB97M-V": {"on_each_member's_sign": {"agree": 3, "disagree": 0}, "on_each_pair's_order": {"agree": 3, "disagree": 0}, "mean_difference": 19.8, "mean_absolute_difference_as_percent_of_the_mean_size": 6.9, "mean_absolute_difference_in_changes_between_members_as_percent_of_their_mean_size": 1.3}, "r²SCAN-D4 against ωB97M-V": {"on_each_member's_sign": {"agree": 3, "disagree": 0}, "on_each_pair's_order": {"agree": 3, "disagree": 0}, "mean_difference": 2.63, "mean_absolute_difference_as_percent_of_the_mean_size": 1.0, "mean_absolute_difference_in_changes_between_members_as_percent_of_their_mean_size": 1.5}, "LC-ωPBE-D3(BJ) against ωB97M-V": {"on_each_member's_sign": {"agree": 3, "disagree": 0}, "on_each_pair's_order": {"agree": 3, "disagree": 0}, "mean_difference": 13.7, "mean_absolute_difference_as_percent_of_the_mean_size": 4.8, "mean_absolute_difference_in_changes_between_members_as_percent_of_their_mean_size": 0.9}, "CCSD(T) against ωB97M-V": {"on_each_member's_sign": {"agree": 3, "disagree": 0}, "on_each_pair's_order": {"agree": 3, "disagree": 0}, "mean_difference": -5.63, "mean_absolute_difference_as_percent_of_the_mean_size": 2.0, "mean_absolute_difference_in_changes_between_members_as_percent_of_their_mean_size": 3.4}, "ωB97M-V in C-PCM against ωB97M-V": {"on_each_member's_sign": {"agree": 3, "disagree": 0}, "on_each_pair's_order": {"agree": 3, "disagree": 0}, "mean_difference": -3.17, "mean_absolute_difference_as_percent_of_the_mean_size": 1.1, "mean_absolute_difference_in_changes_between_members_as_percent_of_their_mean_size": 0.6}}}]}